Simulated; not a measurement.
{"formula": "CsI", "space_group": "Pm-3m", "property": "an error bar on a formation energy", "method": {"name": "BEEF-vdW's ensemble, starting from the crystal as relaxed in r²SCAN+rVV10", "program": "VASP 6.6.1", "settings": {"compare": "elements"}, "run_in": "BEEF-vdW", "as_run": ["Energies in BEEF-vdW, by VASP. Each spread is one standard deviation over its ensemble of functionals, with the structures and densities held.", "The crystal was relaxed again in BEEF-vdW, and its volume grew by 13.4%."], "by_quantity": ["formation energy: BEEF-vdW, with its ensemble's spread"], "in_general": "The crystal, its elements and competing phases are relaxed in BEEF-vdW, a trained functional with an ensemble of variants (Wellendorff et al., 2012). Of our 124 nonmagnetic compounds, 65% had a measured enthalpy within one spread. BEEF-vdW's formation enthalpies were 0.18 eV per atom too shallow for insulators, 0.12 for carbides, nitrides and borides, and about right for intermetallics. The spread misses errors that all variants share, as in NiO. VASP gives the energies, their parts, forces and stresses, and ASE makes the ensemble's members from the parts. Our own scripts step the structures to their minima, take differences between phases, and work out the members' spread and shares."}, "notes": ["Energies in BEEF-vdW, by VASP. Each spread is one standard deviation over its ensemble of functionals, with the structures and densities held.", "It wasn't set against any competing phase."], "caution": "Some of these results are doubtful; see the notes after them.", "structure": {"cell": {"a": 4.537}, "sites": [["Cs", "1a", 0, 0, 0], ["I", "1b", 0.5, 0.5, 0.5]], "relaxed_in": "r²SCAN+rVV10", "starting_structure": "a measured one from the Crystallography Open Database"}, "values": {"formation_energy_in_BEEF-vdW_in_eV_per_atom": "-1.615 (relaxed again to a volume 13% larger than its ground state's)", "spread_of_the_formation_energy_over_BEEF-vdW's_ensemble_in_eV_per_atom": "0.113 (relaxed again to a volume 13% larger than its ground state's)"}, "notes_on_the_results": {"notes": ["The crystal was relaxed again in BEEF-vdW, and its volume grew by 13.4%.", "Formation energy: −1.615 eV per atom, with a spread of 0.113, from bcc Cs (space group Im-3m) and solid I₂ (space group Cmce).", "In BEEF-vdW the crystal relaxed again to a volume 13% larger than its ground state's. So a difference from a value for the ground state's structure may be partly the structure's."], "on_the_method": {"uncertainty_of_the_calculation": {"formation energy": "0.11 eV per atom"}}}, "run_times": {"this_calculation": ["VASP, BEEF-vdW single point (2 atoms, 54 k-points, light settings): 10 s on 16 vCPUs (AMD EPYC).", "The learned potential PET-OMat, finite-difference Hessian to precondition DFT's relaxation, 2 runs (2 atoms): 7 to 8 s each on 4 vCPUs (AMD EPYC).", "VASP, BEEF-vdW relaxation, 2 runs (2 atoms): 55 s (256 k-points, 3 steps) and 71 s (54 k-points, 5 steps) on 16 vCPUs.", "VASP, BEEF-vdW single point with its error ensemble, 3 runs: from 15 s (1 atom, 10×10×10 k-mesh) to 27 s (4 atoms, 108 k-points) on 16 vCPUs (AMD EPYC), summing to 62 s.", "Together these used 54 vCPU-minutes."]}}